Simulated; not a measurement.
{"formula": "FeRhPt6", "space_group": "P4/mmm", "property": "electric field gradients and quadrupole couplings", "method": {"name": "r²SCAN", "program": "dft", "known_error": "These runs use the DFT code's usual PAW data, as the ground state did."}, "notes": ["The gradients are for atoms at rest. Vzz is the tensor's principal value of largest size. A site's number counts its element's sites in the structure's order.", "Spin–orbit coupling is left out, which can move the gradients at and beside Pt. In our tests it moved some heavy elements' by next to nothing, and Bi's in Bi₂Se₃ by over half.", "The gradients are those of the magnetic state, whose order, uneven filling of the orbitals or slight distortion can give a site a gradient or an asymmetry that the structure's symmetry forbids. Where it makes a site's atoms differ, the largest is given.", "The remaining notes are on the crystal's structure and ground state.", "r²SCAN puts the magnetic metals Cr, Fe and Co too low in energy beside many of their compounds, so one that has been made can seem unstable, most of all where that element is among its competing phases.", "The magnetic orders were compared without spin–orbit coupling, which is strong on Rh, and can change which is lowest.", "r²SCAN can give a metal moments that are too large, or that the real one lacks, and can choose the wrong order."], "caution": "Some of these results are doubtful; see the notes after them.", "values": {"sites": {"Fe": {"Vzz_1e21_V_per_m2": -1.27, "asymmetry": 0.0}, "Rh": {"Vzz_1e21_V_per_m2": 0.64, "asymmetry": 0.0}, "Pt1": {"Vzz_1e21_V_per_m2": 2.48, "asymmetry": 0.23, "Vzz_axis": "at right angles to c (towards a neighbouring Fe)"}, "Pt2": {"Vzz_1e21_V_per_m2": -0.59, "asymmetry": 0.42, "Vzz_axis": "along c"}}}, "structure": {"cell": {"a": 5.529, "c": 3.884}, "sites": [["Fe", "1a", 0, 0, 0], ["Rh", "1c", 0.5, 0.5, 0], ["Pt", "2f", 0, 0.5, 0], ["Pt", "4k", 0.2473, 0.2473, 0.5]], "relaxed_in": "r²SCAN", "starting_structure": "a calculated one from the Alexandria database"}, "ground_state": {"method": "r²SCAN", "program": "dft", "energy_above_hull_meV_per_atom": 32, "magnetic_order": "ferromagnetic"}, "notes_on_the_results": {"notes": ["At Pt1, a coarser mesh of k-points changes the gradient by 6%.", "At Pt2, a coarser mesh of k-points changes the gradient by 8%.", "By Löwdin's projections in the DFT code, Pt1's d orbitals hold 8.96 electrons, and dxy + dx²−y² − (dxz + dyz)/2 − dz² is −0.08, with z along the axis of Vzz; Pt2's d orbitals hold 8.96 electrons, and dxy + dx²−y² − (dxz + dyz)/2 − dz² is −0.04, with z along the axis of Vzz. These counts move charge from anions to cations, so they compare only between sites with like neighbours, and to about 0.03 electron. A positive imbalance makes Vzz more positive, but uneven p orbitals, which aren't counted, often outweigh it.", "The gradient at Pt1 and Pt2 is what is left of large parts that cancel.", "At Fe and Rh, a coarser mesh of k-points may change the gradient by up to a quarter, or by 0.04 × 10²¹ V/m² where it is small.", "We haven't compared a gradient at Pt1 and Pt2 with measurement, so the known error doesn't cover it."]}, "run_times": {"this_property": ["r²SCAN single point with electric field gradients (8 atoms, 3,328 k-points, spin-polarised): 83 s on 16 vCPUs (Intel Xeon).", "r²SCAN single point with electric field gradients on a coarser k-mesh as a check, 3 runs (8 atoms, 1,568 k-points, spin-polarised): 84 s to 3.1 min each on 4 vCPUs (Intel Xeon), summing to 6.1 min.", "r²SCAN search for the lowest filling of the orbitals with electric field gradients on a coarser k-mesh as a check (8 atoms, 1,568 k-points, spin-polarised): 2.4 min on 4 vCPUs (Intel Xeon).", "r²SCAN single point (8 atoms, 784 k-points, spin-polarised): 1.7 min on 4 vCPUs (AMD EPYC).", "Together these used 63 vCPU-minutes."]}}